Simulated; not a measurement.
{"material": "amorphous SiO₂/largely crystalline HfO₂ with an oxide layer of 75% Na and 25% Tb", "family": "dipole layers between amorphous silica and largely crystalline hafnia", "design": {"dopant": "Na", "codopant": "Tb", "share": 25}, "added_cations_1e14_per_cm2": {"Na": 5.44, "Tb": 1.81}, "method": "Learned potentials made this structure. NEP89 quenched the two films, and PET-MAD relaxed them, and then, with every mass set to 25 u, melted the middle of the stack at 5000 K, held it at 3200 K for 4.5 ps, cooled it to 1400 K in 9 ps and then to 100 K, and relaxed it. r²SCAN in our DFT code at 500 eV (PAW, Γ point, dipole correction) then relaxed it for up to 12 steps, towards 0.12 eV/Å. Atoms tagged 0 stayed where the potentials put them, and those tagged 2 moved as one body. The undoped stacks' and crystalline oxides' values were calculated beforehand in our DFT code, with the same PAW files. A threshold shift is the vacuum step of a blank, which is the same stack with a layer of HfO₂, less this stack's. The learned potential is poor for open 4f shells, so it melted Y in place of Tb, and only the DFT relaxation tells the two apart. There Tb is trivalent, with its 4f electrons held in the core, so their levels are left out of the gap.", "check_against_measurements": "This method missed its check: for six elements, differences between mean shifts were 0.32 V off, where 0.25 was allowed and predicting no change gives 0.44. That supports a large change's direction, and not its size. The other quantities are unchecked. No measured shift was compared for Na. No measured shift was compared for Tb.", "limits": "There is no silicon channel, gate metal or fixed charge, and the layer was put at the interface by hand. The potentials have no explicit long-range electrostatics. PET-MAD's energies favour large dipoles more than r²SCAN's do, so it probably exaggerates differences between layers. The slab's free faces can set its gap. The melt's height is fixed by an assumed volume for each oxide, which the added thickness mostly repeats.", "note": "This is one small glass. Its step scatters from glass to glass by 0.6 to 1.2 V, depending on the layer, so only the mean of many is a prediction. A state's shares are as our DFT code divides it among the atoms, and another division would give other shares.", "caution": "Some of these results are doubtful; see the notes after them.", "zero_of_the_shifts": "The blank only adds HfO₂ to HfO₂, which should shift nothing, yet its vacuum step lies 0.26 ± 0.05 V from that of the stack with no layer, for an unknown cause. So the zero of these shifts is unsure by about that much, and those from the blank were mostly more negative than the measured ones.", "threshold_shift_of_all_cells_V": {"mean": -1.317, "standard_error": 0.083, "cells": 126, "mean_from_the_stack_with_no_layer": -1.059}, "r2SCAN": {"vacuum_step_hafnia_less_silica_eV": -0.379, "slab_gap_eV": 3.993, "highest_filled_state_shares": {"O": 0.92, "Si": 0.0, "Hf": 0.07, "Na": 0.02, "Tb": 0.0}, "lowest_empty_state_shares": {"O": 0.43, "Si": 0.07, "Hf": 0.47, "Na": 0.02, "Tb": 0.01}, "threshold_shift_V": -0.888, "largest_force_left_eV_per_angstrom": 0.62, "dopants": {"Na": {"effective_coordination_number": 4.22, "oxygen_bond_angstrom": 2.377, "share_of_its_oxygens_on_Si": 0.5, "share_of_its_oxygens_on_Hf": 0.73}, "Tb": {"effective_coordination_number": 6.33, "oxygen_bond_angstrom": 2.344, "share_of_its_oxygens_on_Si": 0.62, "share_of_its_oxygens_on_Hf": 0.62}}, "Si_O_Si_bridges": 44, "oxygens_on_one_Si": 9, "O_O_bonds": 0}, "structure_from_the_learned_potentials": {"cell_angstrom": [10.5, 10.5, 28.0], "elements": "O O Si O O O O O O Si Si O Si Si Si O O O Si O O O Si O O O Si Si O O Si O O O Si O Si O O Si O O O O O Si O Si O Si Si O O Si Si Si O O O O O Si O O O O Si Si O O O O Hf O O Hf Hf O O Hf O O O Hf O O O O O O O O O Hf O O O Hf Hf O O Hf O Hf O O Hf O Hf O Hf O O O Hf O Hf Hf O O O O O Hf Hf O Hf Hf Hf Hf O O O O O O Hf O O O O Hf O O O Na Tb Na Na Na O Tb O Na O O O Na", "tags": "01111011100000101111101111100001011011100010001001100011011011101101010121122121111122211211222211222111122221212111122222112112111111221122222211111111111111", "positions_angstrom": [[4.499, 5.243, 7.936], [1.858, 2.664, 9.748], [4.954, 6.081, 13.891], [9.442, 4.99, 14.945], [5.849, 9.31, 11.258], [5.368, 9.921, 7.766], [7.97, 7.23, 14.89], [8.229, 9.526, 11.15], [10.22, 6.119, 10.442], [0.792, 3.009, 8.586], [7.914, 2.068, 6.312], [8.447, 5.785, 8.445], [2.76, 0.124, 5.572], [0.438, 2.083, 5.802], [8.909, 6.679, 9.663], [2.792, 8.955, 5.158], [2.087, 3.674, 12.152], [9.257, 8.206, 9.21], [0.211, 6.962, 11.754], [7.73, 6.615, 10.778], [10.112, 0.269, 9.891], [0.823, 3.657, 5.417], [6.759, 5.517, 11.455], [6.058, 0.843, 9.825], [2.561, 10.485, 14.216], [8.022, 1.578, 10.87], [1.548, 2.366, 11.319], [3.788, 9.513, 7.959], [1.086, 4.467, 7.868], [6.609, 2.054, 5.307], [2.963, 7.455, 5.989], [4.552, 7.306, 10.062], [4.731, 3.863, 5.682], [5.512, 4.927, 14.871], [4.5, 5.748, 9.524], [4.02, 1.155, 5.153], [2.689, 5.173, 11.831], [3.454, 9.141, 12.035], [7.281, 4.229, 12.228], [8.201, 5.135, 6.988], [9.337, 1.757, 5.559], [6.716, 5.608, 6.419], [10.469, 2.233, 11.658], [8.079, 3.522, 7.016], [2.84, 0.066, 7.191], [6.01, 0.874, 8.182], [5.749, 4.993, 10.272], [5.057, 2.26, 5.84], [9.622, 5.495, 6.218], [9.523, 1.734, 10.412], [7.036, 0.19, 11.167], [3.342, 8.028, 7.466], [1.396, 0.926, 5.112], [5.08, 5.308, 6.407], [4.386, 8.828, 10.719], [9.456, 6.601, 14.611], [7.493, 1.018, 7.503], [2.154, 0.943, 11.701], [3.738, 5.344, 13.055], [1.676, 6.366, 6.006], [3.202, 5.14, 10.304], [3.137, 0.12, 12.696], [9.817, 2.875, 9.286], [4.261, 6.503, 5.608], [3.59, 9.626, 9.556], [9.731, 6.696, 12.994], [0.707, 5.04, 6.355], [9.622, 9.306, 10.376], [0.707, 1.94, 7.384], [4.861, 7.538, 14.494], [5.08, 1.998, 7.452], [0.193, 8.547, 11.358], [9.084, 4.711, 21.35], [3.757, 0.061, 16.845], [8.797, 9.757, 14.592], [3.833, 2.125, 22.455], [7.333, 2.126, 22.457], [5.775, 10.069, 14.906], [5.582, 6.074, 22.83], [9.268, 8.819, 16.444], [2.036, 10.105, 19.234], [4.363, 1.146, 12.972], [5.554, 10.364, 19.181], [7.488, 0.7, 14.859], [0.329, 8.848, 21.074], [9.086, 3.269, 22.879], [3.832, 8.847, 21.07], [6.03, 6.434, 12.624], [8.748, 2.319, 15.026], [3.837, 6.126, 20.871], [6.036, 2.24, 15.292], [0.003, 7.519, 15.428], [7.327, 8.846, 21.072], [9.077, 9.96, 21.357], [7.331, 6.127, 20.871], [9.078, 0.826, 22.829], [0.502, 4.852, 17.249], [0.344, 6.246, 18.692], [5.58, 9.964, 21.36], [7.337, 3.597, 21.063], [2.082, 3.267, 22.873], [0.281, 0.658, 18.677], [7.427, 4.314, 16.784], [4.237, 0.967, 15.083], [4.074, 2.671, 18.138], [0.333, 6.128, 20.87], [5.585, 4.714, 21.348], [5.581, 0.829, 22.836], [0.33, 7.37, 22.46], [9.048, 10.172, 19.28], [3.831, 7.372, 22.46], [6.536, 2.331, 18.148], [9.077, 8.515, 22.884], [5.669, 4.828, 19.14], [9.717, 3.429, 16.512], [9.418, 7.509, 18.003], [7.341, 0.617, 18.64], [0.331, 2.124, 22.453], [2.08, 6.072, 22.826], [3.835, 3.596, 21.061], [2.081, 0.825, 22.826], [0.329, 0.877, 20.87], [9.141, 4.881, 19.255], [5.201, 3.611, 16.698], [7.327, 7.371, 22.461], [7.636, 10.2, 16.876], [2.242, 3.578, 17.505], [2.08, 9.959, 21.354], [3.657, 0.785, 18.702], [3.799, 6.285, 18.715], [3.739, 5.042, 17.067], [0.939, 2.684, 16.038], [2.095, 4.776, 19.248], [0.178, 10.104, 16.94], [3.839, 0.877, 20.872], [2.081, 8.514, 22.882], [7.42, 4.024, 18.746], [1.761, 1.994, 18.597], [7.328, 0.877, 20.873], [0.333, 3.597, 21.059], [5.578, 8.518, 22.888], [2.085, 4.711, 21.348], [9.081, 6.074, 22.828], [5.584, 3.271, 22.874], [1.67, 6.384, 12.091], [7.254, 7.468, 19.052], [6.664, 8.568, 13.497], [5.654, 2.614, 11.486], [2.09, 3.912, 14.429], [0.429, 0.684, 14.817], [9.278, 2.164, 18.095], [7.482, 4.058, 14.396], [5.136, 7.522, 18.322], [5.275, 8.7, 16.564], [6.986, 0.466, 12.813], [3.566, 2.812, 15.696], [2.039, 7.235, 18.322], [2.1, 8.8, 16.66]]}, "structure_after_r2SCAN": {"cell_angstrom": [10.5, 10.5, 28.0], "elements": "O O Si O O O O O O Si Si O Si Si Si O O O Si O O O Si O O O Si Si O O Si O O O Si O Si O O Si O O O O O Si O Si O Si Si O O Si Si Si O O O O O Si O O O O Si Si O O O O Hf O O Hf Hf O O Hf O O O Hf O O O O O O O O O Hf O O O Hf Hf O O Hf O Hf O O Hf O Hf O Hf O O O Hf O Hf Hf O O O O O Hf Hf O Hf Hf Hf Hf O O O O O O Hf O O O O Hf O O O Na Tb Na Na Na O Tb O Na O O O Na", "tags": "01111011100000101111101111100001011011100010001001100011011011101101010121122121111122211211222211222111122221212111122222112112111111221122222211111111111111", "positions_angstrom": [[4.499, 5.243, 7.936], [1.857, 2.661, 9.739], [5.012, 5.98, 13.818], [9.834, 4.789, 14.708], [5.894, 9.242, 11.184], [5.368, 9.921, 7.766], [8.035, 6.527, 14.132], [8.286, 9.529, 11.073], [10.391, 6.148, 10.199], [0.792, 3.009, 8.586], [7.914, 2.068, 6.312], [8.447, 5.785, 8.445], [2.76, 0.124, 5.572], [0.438, 2.083, 5.802], [8.991, 6.708, 9.609], [2.792, 8.955, 5.158], [2.036, 3.706, 12.129], [9.27, 8.235, 9.108], [0.521, 6.964, 11.463], [7.966, 6.661, 10.89], [10.144, 0.292, 9.799], [0.823, 3.657, 5.417], [6.906, 5.51, 11.348], [6.032, 0.818, 9.811], [2.613, 10.432, 14.128], [8.025, 1.558, 10.738], [1.538, 2.367, 11.31], [3.788, 9.513, 7.959], [1.086, 4.467, 7.868], [6.609, 2.054, 5.307], [2.963, 7.455, 5.989], [4.52, 7.249, 10.019], [4.731, 3.863, 5.682], [5.641, 4.794, 14.706], [4.683, 5.694, 9.505], [4.02, 1.155, 5.153], [2.854, 5.1, 11.794], [3.486, 9.101, 11.992], [7.38, 4.178, 12.065], [8.201, 5.135, 6.988], [9.337, 1.757, 5.559], [6.716, 5.608, 6.419], [10.455, 2.213, 11.626], [8.079, 3.522, 7.016], [2.84, 0.066, 7.191], [6.01, 0.874, 8.182], [6.134, 5.124, 9.956], [5.057, 2.26, 5.84], [9.622, 5.495, 6.218], [9.534, 1.733, 10.354], [7.063, 0.162, 11.076], [3.342, 8.028, 7.466], [1.396, 0.926, 5.112], [5.08, 5.308, 6.407], [4.409, 8.769, 10.682], [9.654, 6.385, 14.3], [7.493, 1.018, 7.503], [2.12, 0.926, 11.675], [3.608, 5.34, 13.222], [1.676, 6.366, 6.006], [3.684, 4.785, 10.439], [3.159, 0.092, 12.606], [9.816, 2.91, 9.267], [4.261, 6.503, 5.608], [3.596, 9.602, 9.551], [10.35, 6.514, 12.829], [0.707, 5.04, 6.355], [9.668, 9.32, 10.273], [0.707, 1.94, 7.384], [5.059, 7.423, 14.468], [5.08, 1.998, 7.452], [0.302, 8.562, 11.18], [9.21, 4.669, 21.149], [3.839, 0.043, 16.677], [8.549, 9.378, 14.479], [3.959, 2.082, 22.254], [7.459, 2.083, 22.256], [5.797, 10.019, 14.71], [5.708, 6.031, 22.629], [9.376, 8.829, 16.406], [2.142, 10.06, 19.029], [4.381, 1.131, 12.824], [5.682, 10.345, 18.983], [7.509, 0.621, 14.698], [0.455, 8.805, 20.873], [9.211, 3.227, 22.678], [3.958, 8.805, 20.87], [5.877, 6.288, 12.387], [8.869, 2.193, 14.867], [3.963, 6.083, 20.67], [6.12, 2.139, 15.189], [-0.126, 7.448, 15.281], [7.453, 8.804, 20.871], [9.203, 9.917, 21.156], [7.457, 6.085, 20.67], [9.204, 0.783, 22.628], [0.632, 4.766, 17.044], [0.479, 6.163, 18.49], [5.706, 9.921, 21.159], [7.463, 3.554, 20.862], [2.208, 3.224, 22.672], [0.429, 0.646, 18.503], [7.658, 4.283, 16.596], [4.31, 0.963, 14.936], [4.195, 2.606, 17.955], [0.459, 6.085, 20.669], [5.711, 4.671, 21.147], [5.707, 0.786, 22.635], [0.455, 7.328, 22.259], [9.201, 10.12, 19.064], [3.957, 7.329, 22.259], [6.651, 2.31, 17.945], [9.203, 8.473, 22.683], [5.804, 4.78, 18.917], [9.824, 3.32, 16.361], [9.503, 7.459, 17.856], [7.481, 0.622, 18.48], [0.457, 2.082, 22.253], [2.206, 6.029, 22.625], [3.961, 3.553, 20.86], [2.207, 0.782, 22.626], [0.455, 0.834, 20.669], [9.283, 4.834, 19.056], [5.299, 3.575, 16.524], [7.453, 7.329, 22.26], [7.741, 10.188, 16.73], [2.361, 3.495, 17.352], [2.206, 9.916, 21.154], [3.779, 0.741, 18.538], [3.894, 6.255, 18.506], [3.838, 4.996, 16.892], [1.033, 2.486, 16.012], [2.203, 4.762, 19.057], [0.305, 10.1, 16.716], [3.964, 0.834, 20.672], [2.206, 8.472, 22.682], [7.56, 3.979, 18.551], [1.906, 1.984, 18.556], [7.454, 0.835, 20.672], [0.459, 3.554, 20.858], [5.704, 8.476, 22.688], [2.21, 4.668, 21.147], [9.207, 6.031, 22.627], [5.709, 3.229, 22.674], [2.059, 6.491, 11.519], [7.342, 7.393, 18.859], [6.776, 8.406, 13.352], [5.736, 2.567, 11.488], [1.879, 4.13, 14.442], [0.541, 0.743, 14.632], [9.332, 2.122, 17.996], [7.697, 4.124, 14.234], [5.251, 7.466, 18.119], [5.385, 8.777, 16.476], [7.034, 0.516, 12.691], [3.63, 2.816, 15.524], [2.128, 7.192, 18.062], [2.238, 8.81, 16.315]]}, "notes_on_the_results": {"known_limit": "Where our DFT code holds a lanthanide's 4f shell in the core, it uses pslibrary's PAW files with an added f projector. That projector was set by agreement with VASP, so a repeat in VASP isn't wholly independent. "}, "run_times": ["melt and quench of 2 cells with the learned potential PET-MAD, 64 runs (158 atoms): 2,491 to 6,196 s each on 4 vCPUs (AMD EPYC, Intel Xeon).", "r²SCAN relaxation in our DFT code, 127 runs (158 atoms): 100 to 1,220 s each on 16 vCPUs (AMD EPYC, Intel Xeon).", "HSE06 single point in our DFT code, 4 runs (158 atoms): 748 to 918 s each on 16 vCPUs (Intel Xeon)."]}